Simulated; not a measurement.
{"subject": "Segregation of C to the coincidence interface of Ir(111) with β-Si3N4(0001)", "series": ["Guests at the coincidence interface of Ir(111) with β-Si3N4(0001), in which the guest changes", "C at the interfaces of Ir (fcc), in which the other material or the faces that meet changes"], "method": "Plane-wave PAW r²SCAN, at a cutoff of 570 eV, with no spin–orbit coupling, zero-point energy or entropy. The periodic cell has 293 sites and one guest for every 1.60 nm² of the interface, 13.6 Å from its images. Its size is fixed, and its second interface, whose atoms are held, is 10.9 Å away across the Ir. The learned potential PET-MAD proposed forms at the interface from 148 starts, and from more in a second search. r²SCAN relaxed 9 of those forms, mostly the likeliest to be lowest. The perfect crystal, in a cell of 108 sites, was searched likewise. The starts had the guest both on sites and in holes, and an atom that it replaces goes to the perfect crystal. A guest beside a vacancy wasn't tried, and a large one may lie lower there. Nor was it tried on the sites of the Si3N4 or inside that, where it may lie lower. Relaxations ran to 0.015 eV/Å, looser than the program's default, on 2 k-points with a Gaussian smearing of 0.25 eV. Each energy is a single point on 16 k-points, at a smearing of 0.15 eV, with a search for lower electronic states, extrapolated to no smearing. In those the program solves a few k-points and interpolates to the rest, which isn't its default, and the search's trials take a coarser mesh. The other cells' meshes are about as dense. The other methods are such single points on r²SCAN's lowest structures, scaled to their own volume of Ir: PBEsol (480 eV, lengths × 0.9959) and RPBE (480 eV, lengths × 1.011). Neighbours are an element's atoms up to 1.25 times as far as its nearest. A segregation energy is a form's energy less that of the guest's lowest form in the perfect crystal, so a negative one means that the interface binds it. Whether the guest would dissolve or precipitate isn't tested.", "known_errors": "In our tests on 6 cases at interfaces, twice the area moved the lowest segregation energy by 0.04 eV on average (8% of the mean size, and at most 0.11 eV), and the change in the work of separation by 0.07 eV on average (8% of the mean size, and at most 0.18 eV). Harder searches on other potentials found a form over 0.05 eV lower, in the bulk or at the interface, in none of 20 random cases, and on the faces in 4 of 20. None of those tests had a compound wire or SiO2. ", "lab_check": "Too few measurements could be compared to pass or fail our segregation energies at interfaces. Against the only one, a loosely measured enthalpy at Al's interface with Al₂O₃, r²SCAN bound the guest too weakly, by 57% of the measured size.", "clean_interface": {"method": "r²SCAN", "surface_cells_of_wire_and_partner": [25, 3], "angle_between_their_shortest_lattice_vectors_deg": 30.0, "wire_strain_percent": 0, "partner_principal_strains_percent": [3.2, 3.2], "wire_thickness_A": 10.9, "partner_thickness_A": 12.0, "wire_atoms_in_a_full_layer": 25, "wire_atoms_added_at_the_interface": 0, "wires_outer_layers": [{"atoms": 25, "spacing_from_the_partners_first_layer_A": 2.03}], "pairs_across_the_interface": {"Ir-N": {"shortest_A": 2.04, "within_2.54_A": {"pairs_per_nm2": 9.4, "mean_A": 2.15}}, "Ir-Si": {"shortest_A": 2.26, "within_3.02_A": {"pairs_per_nm2": 13.7, "mean_A": 2.55}}}, "work_of_separation_J_m2": 2.36, "work_of_parting_one_layer_within_the_wire_J_m2": 4.24, "found_by": "learned potentials' searches over translations and the number of the wire's atoms, with the lowest forms relaxed in r²SCAN. The orientation and termination were chosen, and the interface was kept sharp."}, "doubts": ["Some of these results are doubtful; see the notes after them."], "in_the_perfect_crystal": [{"form": "interstitial", "r²SCAN": {"nearest_site_of_the_clean_cell_A": 1.92, "guest_to_neighbours_A": {"Ir": [2.03, 2.03, 2.03, 2.03, 2.03, 2.03]}, "guest_Voronoi_volume_A3": 8.4, "largest_move_of_the_host_A": 0.11, "guest_Bader_charge_e": -0.67}}, {"form": "off its site, with one Ir site left empty 1.9 Å away", "r²SCAN": {"site_without_the_guest": {"neighbours": "12 Ir at a mean 2.72 Å", "Voronoi_volume_A3": 14.2}, "guest_off_that_site_A": 1.86, "guest_to_neighbours_A": {"Ir": [1.99, 1.99, 1.99, 1.99, 2.05]}, "guest_Voronoi_volume_A3": 11.3, "largest_move_of_the_host_A": 0.08, "guest_Bader_charge_e": -0.59, "above_the_lowest_eV": 0.56}}], "at_the_interface": [{"form": "interstitial, on the plane", "such_places_per_nm2": 0.62, "r²SCAN": {"nearest_site_of_the_clean_cell_A": 1.21, "guest_to_neighbours_A": {"N": [1.26]}, "guest_Voronoi_volume_A3": 10.8, "largest_move_of_the_host_A": 1.11, "guest_Bader_charge_e": 0.45, "segregation_energy_eV": -3.09}}, {"form": "interstitial, 0.2 Å from the plane, towards the Si3N4", "such_places_per_nm2": 0.62, "r²SCAN": {"nearest_site_of_the_clean_cell_A": 1.12, "guest_to_neighbours_A": {"N": [1.27]}, "guest_Voronoi_volume_A3": 9.0, "largest_move_of_the_host_A": 1.1, "guest_Bader_charge_e": 0.36, "segregation_energy_eV": -2.72}}, {"form": "off its site, on the plane, with one Ir site left empty 1.7 Å away", "such_places_per_nm2": 0.62, "r²SCAN": {"site_without_the_guest": {"neighbours": "1 N at a mean 2.13 Å and 9 Ir at a mean 2.76 Å", "Voronoi_volume_A3": 15.1}, "guest_off_that_site_A": 1.72, "guest_to_neighbours_A": {"N": [1.22]}, "guest_Voronoi_volume_A3": 13.2, "largest_move_of_the_host_A": 1.11, "guest_Bader_charge_e": 0.69, "segregation_energy_eV": -2.38}}, {"form": "off its site, on the plane, with one Ir site left empty 1.6 Å away", "such_places_per_nm2": 0.62, "r²SCAN": {"site_without_the_guest": {"neighbours": "1 N at a mean 2.12 Å and 9 Ir at a mean 2.76 Å", "Voronoi_volume_A3": 14.6}, "guest_off_that_site_A": 1.6, "guest_to_neighbours_A": {"N": [1.22]}, "guest_Voronoi_volume_A3": 12.1, "largest_move_of_the_host_A": 1.06, "guest_Bader_charge_e": 0.67, "segregation_energy_eV": -2.24}}, {"form": "off its site, on the plane, with one Ir site left empty 1.6 Å away", "such_places_per_nm2": 0.62, "r²SCAN": {"site_without_the_guest": {"neighbours": "1 N at a mean 2.06 Å, 9 Ir at a mean 2.73 Å and 1 Si at a mean 2.65 Å", "Voronoi_volume_A3": 13.7}, "guest_off_that_site_A": 1.6, "guest_to_neighbours_A": {"N": [1.33]}, "guest_Voronoi_volume_A3": 12.2, "largest_move_of_the_host_A": 0.2, "guest_Bader_charge_e": 0.33, "segregation_energy_eV": -2.09}}, {"form": "off its site, on the plane, with one Ir site left empty 1.6 Å away", "such_places_per_nm2": 0.62, "r²SCAN": {"site_without_the_guest": {"neighbours": "1 N at a mean 2.08 Å, 9 Ir at a mean 2.73 Å and 1 Si at a mean 2.73 Å", "Voronoi_volume_A3": 14.0}, "guest_off_that_site_A": 1.55, "guest_to_neighbours_A": {"N": [1.34]}, "guest_Voronoi_volume_A3": 12.4, "largest_move_of_the_host_A": 0.33, "guest_Bader_charge_e": 0.3, "segregation_energy_eV": -2.02}}], "lowest_form": {"segregation_energy_eV": {"r²SCAN": -3.09, "PBEsol": -2.93, "RPBE": -2.85}, "agreement": "The methods agree on the sign. In r²SCAN, PBEsol and RPBE the interface binds the guest. They span 0.24 eV, or 8% of the largest."}, "cohesion": {"method": "The cell is parted between its two materials by 13 Å of vacuum, with a dipole correction, and relaxed. The change in the work of separation is the guest's energy on the faces less that in its lowest form at the interface (Rice and Wang's measure), so a positive one strengthens it and a negative one embrittles it. This is ideal brittle parting, with no plasticity, and it matters only as far as the guest gathers there. r²SCAN relaxed 3 of the potential's forms on the faces. The two materials stay joined at the cell's second interface.", "lab_check": "This sort missed its lab check, of the sign of a guest's effect on adhesion. With the guest in the lowest form that counted on either face, r²SCAN (in some cases r²SCAN+rVV10) had the right sign in 12 of 13 cases where it lowers a measured adhesion, and in 6 of 11 where it raises one (3 of 11 before we found values on oxides' faces unsound, and stopped counting them). With the guest kept on the wire's face those were 9 of 13 and 9 of 11. Most of the measurements are loose, and a bare face can be far more reactive than a real one.", "doubts": ["Some of these results are doubtful; see the notes after them."], "with_the_guest_on_the_face_of_the_wire": {"form": "added, 1.0 Å beyond the outermost plane of the face of Ir", "r²SCAN": {"guest_to_neighbours_A": {"Ir": [1.93, 1.93, 1.93]}, "largest_move_of_the_host_A": 0.12, "guest_Bader_charge_e": -0.49, "change_in_work_function_eV": 0.01, "segregation_energy_eV": -2.34}}, "with_the_guest_on_the_face_of_the_other_material": {"form": "added, 0.2 Å beyond the outermost plane of the face of Si3N4", "r²SCAN": {"guest_to_neighbours_A": {"N": [1.17]}, "largest_move_of_the_host_A": 1.23, "guest_Bader_charge_e": 0.72, "change_in_work_function_eV": -0.52}, "change_in_work_of_separation_eV_per_guest": {"r²SCAN": 1.71, "PBEsol": 1.7, "RPBE": 1.43}}, "notes_on_the_results": {"doubts": ["So its faces are metastable, and the value of a guest that disturbs them is unsure by up to about 0.8 eV.", "The bare Si3N4 is rough and soft. "]}}, "structure": {"about": "The lowest form at the interface, relaxed in r²SCAN, in Å, from the guest outwards. The interface is normal to z.", "cell": [[13.593, 0.0, 0.0], [-6.797, 11.772, 0.0], [-0.662, -0.207, 22.904]], "atoms": "C 0.00 0.00 0.00; N -0.86 -0.17 0.91; Ir 1.27 -0.84 -1.22; Ir 0.02 1.60 -1.22; Ir -1.55 -0.74 -1.22; Si 0.62 2.52 0.86; Si -1.31 -0.91 2.34; N 1.34 1.58 2.17; Ir -0.16 -3.05 -1.35; Ir 2.72 1.56 -1.22; N -0.57 -2.48 2.35; Ir -2.81 1.62 -1.22; Ir -0.08 0.00 -3.47; Si -0.05 -3.35 0.91; N -0.97 3.41 0.89; N -0.72 0.04 3.69; N 3.72 0.82 0.40; Si -2.63 2.75 0.85; N -3.05 -0.98 2.27; Si 0.31 1.51 3.62; N 1.67 -3.44 0.95; Si 3.13 1.38 2.08; Ir 3.84 -0.83 -0.92; Ir 2.48 -3.21 -1.01; N -2.98 1.85 2.30; Ir -1.38 3.88 -1.24; Ir 2.62 0.01 -3.45; Ir -2.87 -3.05 -1.08; Ir 1.31 2.37 -3.41; Ir 1.42 3.95 -1.18; Ir 1.27 -2.35 -3.44; Ir -1.44 2.34 -3.42; Ir -1.53 -2.32 -3.41; Ir -2.84 0.00 -3.39; Ir -4.24 -0.73 -1.11; N 1.43 4.12 1.02; Si -4.03 0.47 2.22; N -3.08 -3.42 0.95; N -0.73 2.98 3.60; N 3.76 -2.08 2.33; Si 2.68 -3.50 2.29; Si -0.05 -3.32 3.77; N 3.54 0.48 3.57; Si -3.69 -2.59 2.29; Si -0.12 5.03 0.83; N -5.04 0.49 0.79; N -0.89 -4.99 0.92; Si 4.75 -1.92 0.93; Si -2.50 2.78 3.69; N 3.82 2.99 2.11; Si -1.24 -0.79 5.15; N 1.71 -3.45 3.76; N 1.29 1.48 5.07; N -3.60 4.17 0.91; Si 2.71 4.34 2.25; Ir 3.94 -2.35 -3.24; Ir 5.33 1.52 -0.91; Ir -1.39 -5.43 -1.17; N -0.53 -2.42 5.19; Si 4.27 -1.15 3.69; Ir 4.01 3.95 -1.27; Ir 3.99 2.37 -3.43; Ir -0.08 -4.69 -3.44; Ir -5.49 1.58 -1.08; Ir 1.27 0.80 -5.62; Si -2.72 -5.08 0.85; Ir -0.08 4.72 -3.42; Ir -4.18 -2.32 -3.33; Ir -4.12 3.99 -1.10; Ir 1.29 -5.57 -1.17; Ir -0.08 -1.58 -5.62; Ir -1.46 0.79 -5.62; Ir -4.20 2.38 -3.36; Si -0.02 4.63 3.70; N 1.74 4.39 3.71; N -3.01 -0.97 5.15; N -3.24 -3.47 3.75; Si 3.06 1.33 5.06; N -0.48 5.69 2.36; N -0.79 -4.93 3.73; N -3.02 1.91 5.13; N -5.05 0.48 3.68; Ir 5.31 0.00 -3.40; Ir 5.32 -3.27 -1.10; Ir 2.62 -4.69 -3.39; Ir 2.65 -1.56 -5.61; Ir 2.64 4.73 -3.42; Ir -0.10 3.15 -5.58; Ir -2.81 -4.68 -3.38; Ir -2.81 4.70 -3.36; N 6.31 -1.00 0.89; Ir -5.56 0.01 -3.36; Ir -2.84 -1.57 -5.64; N 3.73 -4.91 2.20; Si -4.05 0.47 5.13; N -3.25 4.39 3.69; N -0.73 0.06 6.57; N 3.75 -1.98 5.15; Si 0.30 1.51 6.53; Ir 6.59 -0.84 -1.25; Si 2.73 -3.44 5.16; N 5.78 -3.41 1.08; Si -2.56 -5.10 3.72; Si -3.81 5.24 2.23; Si -3.73 -2.60 5.16; Si -6.81 0.69 0.86; Ir 3.97 -5.50 -1.25; Ir 3.99 0.81 -5.63; Ir 2.63 3.16 -5.64; Ir 1.29 -3.93 -5.62; Ir -1.46 -3.90 -5.61; N 3.78 2.94 5.09; Ir -2.83 3.15 -5.59; Ir -4.17 0.79 -5.61; N 6.05 -0.97 3.67; N -0.74 2.95 6.53; Si 2.74 4.38 5.14; Si -0.03 -3.28 6.63; N 3.54 0.46 6.53; Si 5.43 -4.58 2.35; N -0.51 5.47 5.15; Si -2.51 2.77 6.56; N 1.74 -3.44 6.59; Si 7.31 -2.52 0.89; Si -6.81 0.65 3.72; N -7.30 1.53 2.30; Ir 6.67 -2.37 -3.40; Ir 5.32 -1.55 -5.58; Ir 5.33 -4.70 -3.40; Ir 3.98 -3.90 -5.62; N -5.50 -2.41 5.19; Si 4.28 -1.15 6.59; Ir -1.44 -0.80 -7.77; Ir 1.28 -0.78 -7.81; Ir 1.27 5.51 -5.61; Ir -6.90 2.33 -3.26; Ir -1.46 5.50 -5.61; Ir -5.55 4.70 -3.34; Ir -4.18 -3.89 -5.60; Si -0.03 4.57 6.57; Ir -0.09 1.63 -7.84; Ir -5.54 -1.57 -5.57; N 5.99 -3.78 3.79; N 3.77 -4.89 5.15; Ir -6.97 3.87 -1.11; N 1.74 4.40 6.57; N -3.26 -3.47 6.60; Si -1.25 -0.80 8.00; N -5.51 5.56 2.37; N 1.29 1.50 7.97; Si -3.74 5.26 5.13; N -0.75 -4.90 6.64; N -5.06 0.49 6.57; N -7.27 4.02 0.92; Si 7.09 -2.40 3.76; Ir -0.09 -3.13 -7.79; N -0.52 -2.42 8.06; Ir 2.63 1.61 -7.85; Ir -2.80 1.56 -7.83; Ir -5.55 3.14 -5.57; Si -6.44 5.51 0.91; N -3.26 4.39 6.56; Si 3.05 1.31 7.99; N -3.03 -0.97 8.05; Si -2.52 -5.09 6.61; Ir 8.05 -3.15 -1.20; N -3.02 1.91 7.99; Ir 6.74 -5.53 -1.16; Ir 3.96 -0.76 -7.81; Ir 1.23 3.91 -7.84; Si -7.98 3.16 2.20; N 8.15 -2.51 2.37; Ir -1.41 3.91 -7.84; Ir -4.19 5.49 -5.58; Ir -6.88 0.80 -5.56; Ir -4.16 -0.80 -7.82; Si 5.53 -4.69 5.19; Ir 2.60 -3.14 -7.95; Ir -2.79 -3.15 -7.94; Si -4.07 0.48 8.02; N 6.04 -0.97 6.61; N -7.31 1.51 5.15; N 3.78 -2.02 8.03; Si 2.73 -3.45 8.02; Si -3.74 -2.60 8.03; Si -6.53 5.44 3.75; N -7.54 3.98 3.69; N -5.51 5.42 5.18; N 3.79 2.94 8.03; N -0.72 0.09 9.38; Si -6.83 0.65 6.60; Si 2.75 4.39 8.00; Si 0.26 1.53 9.40; Ir 6.68 -3.93 -5.61; Ir 4.00 3.97 -7.77; Ir 1.27 -5.49 -7.79; Ir 5.37 1.62 -7.82; Ir -1.45 -5.48 -7.79; Ir -4.19 3.93 -7.78; Ir -5.52 1.59 -7.79; N -0.52 5.44 8.00; N 6.06 -3.84 6.62; N -0.74 2.94 9.38; Ir -0.06 0.06 -9.90; Ir 8.06 -4.70 -3.40; Ir 5.30 -3.12 -7.80; Si 7.09 -2.40 6.63; Si -8.05 3.13 5.12; N -5.50 -2.40 8.06; N 3.48 0.38 9.43; Ir -8.22 4.73 -3.38; Si -0.06 -3.29 9.53; Si -2.47 2.79 9.41; N 3.79 -4.89 8.06; N 1.69 -3.54 9.43; Ir 6.70 -0.77 -7.76; Si -3.74 5.26 8.00; Ir 3.96 -5.49 -7.76; Ir 2.66 0.04 -10.01; Ir -2.78 -0.10 -10.00; Ir -8.23 3.14 -5.60; Si -0.02 4.51 9.41; Ir -6.90 5.48 -5.62; Ir 1.21 -2.27 -10.13; N -3.02 -5.94 8.05; Ir 1.28 2.36 -10.15; N 1.71 4.40 9.38; Si 4.27 -1.22 9.53; Ir -1.47 2.36 -10.14; N -3.15 -3.47 9.43; Ir -1.44 -2.49 -10.20; Si -6.51 5.43 6.62; N -7.54 3.98 6.57; N -5.10 0.58 9.46; N -0.75 -4.90 9.63; N -3.24 4.35 9.39; Si 5.57 -4.71 8.05; Si -1.20 -0.69 10.85; N -7.33 1.51 8.03; N 1.20 1.58 10.82; Ir 9.46 -5.49 -1.17; Ir -0.09 -4.70 -9.95; Ir 4.02 -2.23 -10.06; Ir -4.17 2.32 -10.00; Ir 4.08 2.46 -10.01; Si -2.49 -5.10 9.53; N -5.52 5.42 8.06; N -0.59 -2.35 10.92; Ir -4.29 -2.37 -10.05; Ir -0.09 4.73 -10.15; N -3.01 -0.77 10.79; Ir -6.88 3.96 -7.94; Si 2.87 1.21 10.83; Ir 2.57 4.73 -9.90; Ir -2.80 4.68 -9.89; Ir 5.37 0.02 -9.94; Ir -5.55 -0.02 -9.93; N -2.89 1.94 10.83; N 6.05 -0.97 9.61; Ir 2.49 -4.64 -10.21; Ir -2.84 -4.78 -10.11; N 3.69 -2.24 10.77; Si -4.07 0.71 10.85; Ir 8.06 -3.15 -7.80; Si -3.58 -2.49 10.80; Ir 6.68 -5.49 -7.84; N 3.61 2.86 10.78; Si 2.75 -3.65 10.80; N -9.95 5.81 2.29; Si -8.04 3.13 8.00; Si -6.88 0.69 9.54; N 6.17 -3.87 9.48; Si 2.62 4.38 10.85; N -0.55 5.30 10.83; Si 7.15 -2.39 9.55; Ir 6.68 -2.32 -9.92; Ir 5.22 -4.67 -10.00; N -5.28 -2.38 10.79; Ir -6.81 2.28 -10.06; Ir -9.60 5.53 -5.59; Ir -5.44 4.73 -10.14; N 3.96 -5.01 10.80; N -9.84 5.82 5.17; Si -3.67 5.15 10.85; Si -6.50 5.47 9.53; N -7.60 4.08 9.42; Si 5.76 -4.83 10.86; N -7.47 1.70 10.78; N -5.42 5.45 10.92; Ir 9.43 -5.47 -7.80; Ir 8.02 -4.68 -10.00; Ir -8.12 4.81 -10.19; Si -8.21 3.22 10.80; N -9.85 5.74 10.92"}, "notes_on_the_results": {"doubts": ["In its lowest form at the interface one Si atom has moved by 1.1 Å. "]}, "run_times": ["relaxations with the learned potential PET-MAD, which propose the guest's sites, 4 runs (108 to 293 atoms): 80 to 2,658 s each on 16 vCPUs (AMD EPYC, Intel Xeon).", "r²SCAN relaxation, 4 runs (108 to 109 atoms): 135 to 255 s each on 8 vCPUs (AMD EPYC).", "r²SCAN single point, with a search for lower electronic states, in the DFT code (108 atoms): 302 s on 16 vCPUs (AMD EPYC).", "r²SCAN single point, with a search for lower electronic states, in the DFT code, 9 runs (108 to 294 atoms): 42 to 166 s each on one H200.", "PBEsol stresses of the perfect crystal, for its lattice, in the DFT code (1 atoms): 5 s on 16 vCPUs (AMD EPYC).", "PBEsol single point, with a search for lower electronic states, in the DFT code, 4 runs (108 to 293 atoms): 21 to 77 s each on one H200.", "RPBE stresses of the perfect crystal, for its lattice, in the DFT code (1 atoms): 5 s on 16 vCPUs (AMD EPYC).", "RPBE single point, with a search for lower electronic states, in the DFT code, 4 runs (109 to 294 atoms): 26 to 85 s each on one H100.", "RPBE single point, with a search for lower electronic states, in the DFT code, 3 runs (108 to 293 atoms): 22 to 73 s each on one H200.", "r²SCAN relaxation, 9 runs (293 to 294 atoms): 17 to 28 s each on one H200.", "r²SCAN relaxation, 5 runs (293 atoms): 567 to 811 s each on 16 vCPUs (AMD EPYC, Intel Xeon).", "r²SCAN relaxation, 7 runs (293 to 294 atoms): 21 to 61 s each on one H100.", "r²SCAN single point, with a search for lower electronic states, in the DFT code, 3 runs (294 atoms): 117 to 367 s each on one H100.", "PBEsol single point, with a search for lower electronic states, in the DFT code, 3 runs (294 atoms): 45 to 136 s each on one H100."]}